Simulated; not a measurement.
{"formula": "Ca4ZrTi3Si4O20", "space_group": "P-1", "property": "effective masses", "method": {"name": "r²SCAN without spin–orbit coupling or phonons, as the bare bands' conductivity masses, averaged over each edge's carriers at 300 K", "program": "The DFT code and BoltzTraP2 26.3.1"}, "notes": ["A carrier's mass is the harmonic mean over directions.", "The distance to the next band is the least at one k-point, among the states within 0.1 eV of the edge.", "A density-of-states mass gives the effective density of states at 300 K, and can lie under the conductivity mass where a band isn't parabolic.", "The calculated cell is nearly 2 copies of a smaller one. That folds the bands, so the next band can be the same one, brought from another wavevector.", "The remaining notes are on the crystal's structure and ground state.", "In a wide-gap oxide of Ti, V, Nb, Ta, Mo or W, the gap in r²SCAN is typically 0 to 15% below the measured edge of absorption, by our tests."], "caution": "Some of these results are doubtful; see the notes after them.", "structure": {"cell": {"a": 5.425, "b": 5.526, "c": 13.159, "alpha": 92.05, "beta": 92.8, "gamma": 106.16}, "sites": [["Ca", "2i", 0.0343, 0.6913, 0.372], ["Ca", "2i", 0.4828, 0.811, 0.1501], ["Zr", "1a", 0, 0, 0], ["Ti", "1h", 0.5, 0.5, 0.5], ["Ti", "2i", 0.2501, 0.2476, 0.2541], ["Si", "2i", 0.1946, 0.5588, 0.8676], ["Si", "2i", 0.3065, 0.9455, 0.62], ["O", "2i", 0.0901, 0.5037, 0.1937], ["O", "2i", 0.0954, 0.9541, 0.7047], ["O", "2i", 0.2185, 0.059, 0.1334], ["O", "2i", 0.2135, 0.3379, 0.9433], ["O", "2i", 0.2453, 0.6764, 0.5542], ["O", "2i", 0.2576, 0.8277, 0.932], ["O", "2i", 0.2901, 0.1719, 0.5461], ["O", "2i", 0.3023, 0.4417, 0.3771], ["O", "2i", 0.4003, 0.5462, 0.7816], ["O", "2i", 0.4125, 0.9919, 0.3172]], "relaxed_in": "r²SCAN", "starting_structure": "a calculated one from the Materials Project"}, "values": {"electron_mass_mₑ": 5.6, "electron_masses_by_direction_mₑ": {"at 14° from b": 3.8, "at 19° from the normal to the bc plane": 5.2, "at 17° from c": 12}, "electron_density_of_states_mass_mₑ": 5.0, "effective_density_of_conduction_states_at_300_K_per_cm3": 2.8e+20, "distance_to_the_next_conduction_band_eV": 0.0, "hole_mass_mₑ": 4.7, "hole_masses_by_direction_mₑ": {"at 16° from [110]": 2.6, "at 6° from [101]": 5.2, "at 24° from [1−10]": 17}, "hole_density_of_states_mass_mₑ": 6.0, "effective_density_of_valence_states_at_300_K_per_cm3": 3.7e+20, "distance_to_the_next_valence_band_eV": 0.06}, "ground_state": {"method": "r²SCAN", "program": "dft", "energy_above_hull_meV_per_atom": 6, "magnetic_order": "none"}, "notes_on_the_results": {"on_the_method": {"known_error": "We have no test on bands as narrow as its electrons' and holes', whose masses depend strongly on the functional, and whose real carriers often hop as small polarons."}}, "run_times": {"this_property": ["r²SCAN single point with band energies, 6 runs (32 atoms, 30 k-points): from 7 s (bands at 1 k-point) to 60 s (bands at 320 k-points) on 16 vCPUs (AMD EPYC), summing to 3.5 min.", "BoltzTraP2, band interpolation and Boltzmann transport (32 atoms, 13 bands, 340 irreducible k-points): 11 s on 4 vCPUs (AMD EPYC).", "Together these used 56 vCPU-minutes."]}}